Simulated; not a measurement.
{"formula": "TiAlSb", "space_group": "I4/mmm", "property": "Bader charges", "method": {"name": "r²SCAN, with Bader's analysis of the density", "program": "our DFT code", "known_error": "In our tests on over 100 crystals, our DFT code's and VASP's mean charges of an element differed by 0.01 e in the median, and by about 0.3 e at most, in perchlorates, where our DFT code's match a calculation with all the electrons."}, "notes": ["A Bader charge is not an oxidation state: in a salt it's usually smaller, and in an alloy it also counts how the atoms share the space.", "Our own script averages the atoms' charges, and gives any maximum of the density on a bond between two like atoms of a non-metal or metalloid to those atoms.", "Electrons between the atoms, as in an electride, count as an atom's unless the density has a maximum there.", "The values leave out spin–orbit coupling."], "structure": {"cell": {"a": 4.23, "c": 13.066}, "sites": [["Ti", "4c", 0, 0.5, 0], ["Al", "4e", 0, 0, 0.1394], ["Sb", "4e", 0, 0, 0.3487]], "relaxed_in": "r²SCAN", "starting_structure": "a calculated one from the Alexandria database"}, "values": {"mean_charges_e": {"Ti": 0.87, "Al": 0.58, "Sb": -1.45}, "mean_basin_volumes_Å3": {"Ti": 12.5, "Al": 14.0, "Sb": 31.9}}, "ground_state": {"method": "r²SCAN", "program": "our DFT code", "energy_above_hull_meV_per_atom": 98, "magnetic_order": "none"}, "run_times": {"this_property": ["Our DFT code, r²SCAN single point with Bader charges (6 atoms, 800 k-points): 14 s on 4 vCPUs (AMD EPYC)."]}}